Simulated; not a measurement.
{"formula": "CaPd2Sn", "space_group": "P6_3/mmc", "property": "Mössbauer parameters", "of": {"nucleus": "119Sn"}, "method": {"name": "r²SCAN", "program": "dft", "known_error": "In our tests its isomer shifts missed 27 measured ones by 0.12 mm/s on average, and its splittings were typically a quarter off, and too large for tin(II)."}, "notes": ["The parameters are for atoms at rest. Velocities are for the γ ray of 23.87 keV. The splitting has the sign of eQVzz, for the excited level's tabulated quadrupole moment Q of −132 mb (Stone, IAEA, INDC(NDS)-0833, 2021).", "The isomer shift is against CaSnO₃ or SnO₂, from the density at the nucleus by a straight line that is fitted to the measured shifts of 27 sites. How well it ranks similar crystals hasn't been tested.", "Spin–orbit coupling is left out, which can move the gradients at and beside Sn. In our tests it moved some heavy elements' by next to nothing, and Bi's in Bi₂Se₃ by over half."], "caution": "The crystal's structure or ground state is in some doubt; see the notes after the results.", "structure": {"cell": {"a": 4.569, "c": 9.181}, "sites": [["Ca", "2c", "1/3", "2/3", 0.25], ["Pd", "4f", "1/3", "2/3", 0.5727], ["Sn", "2a", 0, 0, 0]], "relaxed_in": "r²SCAN", "starting_structure": "a calculated one from the Open Quantum Materials Database"}, "values": {"sites": {"Sn": {"isomer_shift_mm_per_s": 1.72, "quadrupole_splitting_mm_per_s": -1.62, "Vzz_1e21_V_per_m2": 19.5, "asymmetry": 0, "Vzz_axis": "along c"}}}, "ground_state": {"method": "r²SCAN", "program": "dft", "energy_above_hull_meV_per_atom": 19, "magnetic_order": "none"}, "notes_on_the_results": {"notes": ["By Löwdin's projections, Sn's valence shell holds 1.40 s and 2.92 p electrons, of which the p orbital along the axis of Vzz holds 0.88 electrons, and the two across it 1.02 each on average. These counts move charge from anions to cations, so they compare only between sites with like neighbours, and to about 0.03 electron. In our tests an imbalance of under 0.2 electron followed the gradient poorly. In a few test crystals an s electron was worth about +3.6 mm/s of shift, and a p electron −0.4.", "The remaining notes are on the crystal's structure and ground state.", "The crystal lies 19 meV per atom above another structure of this formula, one built by analogy with a form of EuPd₂Ge, in space group Pna2_1."]}, "run_times": {"this_property": ["r²SCAN single point with electric field gradients (8 atoms, 2,916 k-points): 12 s on 16 vCPUs (AMD EPYC).", "r²SCAN single point with electric field gradients (8 atoms, 1,372 k-points): 18 s on 4 vCPUs (AMD EPYC).", "r²SCAN single point (8 atoms, 726 k-points): 25 s on 4 vCPUs (AMD EPYC).", "Together these used 6.1 vCPU-minutes."]}}